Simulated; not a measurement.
{"formula": "BaSn3O4", "space_group": "P-62c", "property": "Raman spectrum", "method": {"name": "harmonic modes at Γ, from force constants, Born charges and Raman tensors by perturbation theory in r²SCAN, with Placzek's formula for a powder's areas at 532 nm and 300 K, off resonance", "program": "The DFT code, with our own scripts for the modes, their symmetries and their areas", "known_error": "In our tests on 40 insulators, half of 110 measured Raman lines were met within 1.4%, and nine in ten within 7%; the line of largest area was the one that is measured strongest in 8 of 10 crystals (whose spectra we took from memory), and no efficiency was set against a measured one."}, "notes": ["Strongest means of largest area. Widths aren't calculated, and a narrow line may stand taller.", "Only a few kinds of bond are examined in naming a mode's motion, so it may also stretch others.", "Polar modes are given at their transverse frequencies, with only the Raman area that is scattered within about 15 cm⁻¹ of those. Their longitudinal and oblique waves scatter at other frequencies, and are left out of the lines, the total and the shares.", "Stability away from Γ wasn't calculated.", "The values leave out spin–orbit coupling.", "The remaining notes are on the crystal's structure and ground state.", "The gap in r²SCAN is typically 20 to 30% too narrow, by our tests."], "caution": "Some of these results are doubtful; see the notes after them.", "values": {"lines_allowed_by_symmetry": 18, "strongest_line_cm-1": 380, "strongest_line_percent_of_area": 29, "strongest_line_efficiency_1e-9_per_cm_per_sr": 720, "total_efficiency_1e-9_per_cm_per_sr": 2500, "lines": [{"frequency_cm-1": 61, "symmetry": "E′", "area_percent_of_strongest": 9, "kinetic_energy_and_motion": "Sn 48%, Ba 46%"}, {"frequency_cm-1": 87, "symmetry": "E″", "area_percent_of_strongest": 5, "kinetic_energy_and_motion": "Sn 87%"}, {"frequency_cm-1": 99, "symmetry": "E′", "area_percent_of_strongest": 2, "kinetic_energy_and_motion": "Sn 76%, Ba 22%"}, {"frequency_cm-1": 101, "symmetry": "E′", "area_percent_of_strongest": 2, "kinetic_energy_and_motion": "Ba 66%, Sn 33%"}, {"frequency_cm-1": 111, "symmetry": "A1′", "area_percent_of_strongest": 30, "kinetic_energy_and_motion": "Sn 80%, O 20%"}, {"frequency_cm-1": 130, "symmetry": "E″", "area_percent_of_strongest": 45, "kinetic_energy_and_motion": "Sn 79%, O 21%"}, {"frequency_cm-1": 130, "symmetry": "E′", "area_percent_of_strongest": "<1", "kinetic_energy_and_motion": "Sn 52%, Ba 35%"}, {"frequency_cm-1": 150, "symmetry": "E′", "area_percent_of_strongest": 7, "kinetic_energy_and_motion": "Sn 87%"}, {"frequency_cm-1": 175, "symmetry": "A1′", "area_percent_of_strongest": 63, "kinetic_energy_and_motion": "Sn 98%"}, {"frequency_cm-1": 190, "symmetry": "E″", "area_percent_of_strongest": 33, "kinetic_energy_and_motion": "O 92%"}, {"frequency_cm-1": 269, "symmetry": "E′", "area_percent_of_strongest": 19, "kinetic_energy_and_motion": "O 93%"}, {"frequency_cm-1": 336, "symmetry": "E″", "area_percent_of_strongest": 4, "kinetic_energy_and_motion": "O 79%, Sn 21%"}, {"frequency_cm-1": 377, "symmetry": "E′", "area_percent_of_strongest": "<1", "kinetic_energy_and_motion": "O 80%, Sn 20%; stretches Sn–O"}, {"frequency_cm-1": 380, "symmetry": "A1′", "area_percent_of_strongest": 100, "kinetic_energy_and_motion": "O 78%, Sn 22%"}, {"frequency_cm-1": 447, "symmetry": "E′", "area_percent_of_strongest": 12, "kinetic_energy_and_motion": "O 93%; stretches Sn–O"}, {"frequency_cm-1": 488, "symmetry": "E′", "area_percent_of_strongest": 1, "kinetic_energy_and_motion": "O 96%; stretches Sn–O"}, {"frequency_cm-1": 518, "symmetry": "E″", "area_percent_of_strongest": 6, "kinetic_energy_and_motion": "O 95%; stretches Sn–O"}, {"frequency_cm-1": 629, "symmetry": "E′", "area_percent_of_strongest": 5, "kinetic_energy_and_motion": "O 95%; stretches Sn–O"}], "optical_modes_by_where_symmetry_allows_them": {"Raman": "3A1′ + 5E″", "infrared": "4A2″", "Raman and infrared": "10E′", "neither Raman nor infrared": "4A1″ + 4A2′"}, "mean_electronic_permittivity": 5.5}, "structure": {"cell": {"a": 7.706, "c": 6.069}, "sites": [["Ba", "2c", "1/3", "2/3", 0.25], ["Sn", "6h", 0.3464, 0.162, 0.25], ["O", "2d", "2/3", "1/3", 0.25], ["O", "6g", 0.3832, 0, 0]], "relaxed_in": "r²SCAN", "starting_structure": "a calculated one, made by putting other elements into a structure from the Materials Project or the Crystallography Open Database and relaxing it with the learned potential PET-OMat"}, "ground_state": {"method": "r²SCAN", "program": "dft", "energy_above_hull_meV_per_atom": 33, "magnetic_order": "none"}, "notes_on_the_results": {"notes": ["In the vibration at 380 cm⁻¹, with the largest move of an atom taken as 0.1 Å, the first-order changes of length include +0.01 to +0.06 Å for Sn–O (2.07 to 2.14 Å long, and changing most at 2.07) and −0.03 to 0.00 Å for Ba–O (2.84 to 3.03 Å long, and changing most at 2.84).", "With a least direct gap of only 2.18 eV in r²SCAN, the Raman strengths are rough, and in our test a gap of 1.2 eV gave ZnO the wrong strongest line. They grow fast as a gap narrows, so any error in the gap shows in them, and a laser of 2.33 eV that is near the real gap, or above it, gives other strengths, by resonance."]}, "run_times": {"this_property": ["r²SCAN DFPT Γ-point phonons, permittivity and Born charges with their ground state (16 atoms, 80 k-points, further k-points of its own for the field's response): 66 s on 16 vCPUs (AMD EPYC).", "r²SCAN DFPT Raman tensors and χ⁽²⁾ with their ground state (16 atoms, 36 k-points, further k-points of its own for the field's response): 4.0 min on 16 vCPUs (AMD EPYC).", "Together these used 82 vCPU-minutes."]}}